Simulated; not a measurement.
{"formula": "MgAuAs", "space_group": "P6_3/mmc", "property": "band gap", "method": {"name": "HSE06, without phonons or spin–orbit coupling, but for the values that name the coupling", "program": "dft", "known_error": "In our tests HSE06 closed several narrow gaps, of up to 0.3 eV, and an optical one of 0.75 eV. A zero can also be false where the real crystal has a lower symmetry."}, "caution": "The crystal's structure or ground state is in some doubt; see the notes after the results.", "values": {"band_gap_eV": 0.0, "band_gap_with_spin_orbit_eV": 0.0}, "structure": {"cell": {"a": 4.339, "c": 7.292}, "sites": [["Mg", "2a", 0, 0, 0], ["Au", "2c", "1/3", "2/3", 0.25], ["As", "2d", "1/3", "2/3", 0.75]], "relaxed_in": "r²SCAN", "starting_structure": "a guess, made by putting other elements into another crystal's structure, and relaxing or resizing it with learned potentials"}, "ground_state": {"method": "r²SCAN", "program": "dft", "energy_above_hull_meV_per_atom": 220, "band_gap_eV": 0.0, "band_gap_with_spin_orbit_eV": 0.0, "magnetic_order": "none"}, "notes_on_the_results": {"notes": ["The valence and conduction bands overlap, by at least 0.28 eV.", "When HSE06 is made self-consistent with spin–orbit coupling, any gap is still under 0.05 eV.", "The remaining notes are on the crystal's structure and ground state.", "Another structure of this formula, one built by analogy in space group Pnma, lies 62 meV per atom below the crystal.", "Spin–orbit coupling takes the ground state's density of states at the Fermi level from 0.15 to 0.10 per eV per atom."]}, "run_times": {"this_property": ["HSE06 single point with band energies (6 atoms, 144 k-points, bands at 5 k-points): 25 s on 16 vCPUs (Intel Xeon).", "HSE06+SOC single point with band energies (6 atoms, 144 k-points, bands at 3 k-points): 3.5 min on 16 vCPUs (Intel Xeon).", "Together these used 63 vCPU-minutes."]}}